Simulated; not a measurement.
{"series": "Core levels after adsorption of the secondary amines on amorphous Al₂O₃ with 7.2 OH per nm²", "what_changes": "the alkyl groups", "about": "These values are gathered from the members' own records, and the series may have further members that aren't given here. A pair of members is compared in the methods that have both. The methods disagree on it if two put it in opposite orders, each by more than any stated margin, and it's otherwise too close to tell if one is within that margin. Signs are counted likewise. A percentage is null where the mean size is within the margin. Agreement between methods doesn't show that they're right.", "quantities": [{"quantity": "N 1s binding energy from the clean face's vacuum level, in eV", "methods_and_checks": ["Plane-wave PAW DFT in VASP 6.6.1, as the difference of total energies with and without a core hole, corrected on a surface for the hole's periodic images. Each functional takes the same structure, which r²SCAN+rVV10 in our DFT code relaxed, mostly from a learned potential's proposal. Each element's binding energies are tied to one measured line, so the functionals' agreement on their size shows little, and it's their changes between members that test them. The runs have a frozen core, and on our test molecules r²SCAN's 2p shifts of Al, Si, P and S were on average 6 to 7% larger than all-electron PySCF's, by up to 0.6 eV, and some metals' were off by as large a share or more. A small shift whose initial- and final-state parts nearly cancel can be off by a larger one. A member with unlike atoms of an element gives the sort that its note names. Unless the quantity names an element, that atom can be of another element from one member to the next, as the one that binds comes first. Outside metals each face has its own zero, its vacuum level, so a change of binding energy between faces includes that of their potentials, and spectra wouldn't show it as it stands. Members can differ in their site and coverage, and their own records have the known errors."], "members": [{"member": "HNMe2", "note": "1s of N in HNMe2, bonded to H and 2 C, and to Al of the surface", "r²SCAN": 405.89, "HSE06": 405.97, "PBEsol": 405.92}, {"member": "HNEtMe", "note": "1s of N in HNEtMe, bonded to H and 2 C, and to Al of the surface", "r²SCAN": 405.59, "HSE06": 405.69, "PBEsol": 405.62}, {"member": "HNEt2", "note": "1s of N in HNEt2, bonded to H and 2 C, and to Al of the surface", "r²SCAN": 405.64, "HSE06": 405.74, "PBEsol": 405.67}], "agreement": {"margin": 0.1, "all methods": {"on_each_member's_sign": {"agree": 3, "disagree": 0}, "on_each_pair's_order": {"agree": 2, "disagree": 0, "too_close_to_tell": 1}}, "HSE06 against r²SCAN": {"on_each_member's_sign": {"agree": 3, "disagree": 0}, "on_each_pair's_order": {"agree": 2, "disagree": 0, "too_close_to_tell": 1}, "mean_difference": 0.0933, "mean_absolute_difference_as_percent_of_the_mean_size": 0.0, "mean_absolute_difference_in_changes_between_members_as_percent_of_their_mean_size": 6.7}, "PBEsol against r²SCAN": {"on_each_member's_sign": {"agree": 3, "disagree": 0}, "on_each_pair's_order": {"agree": 2, "disagree": 0, "too_close_to_tell": 1}, "mean_difference": 0.03, "mean_absolute_difference_as_percent_of_the_mean_size": 0.0, "mean_absolute_difference_in_changes_between_members_as_percent_of_their_mean_size": 0.0}}}, {"quantity": "shift of the named atom's line from the free molecule's, in eV", "methods_and_checks": ["Plane-wave PAW DFT in VASP 6.6.1, as the difference of total energies with and without a core hole, corrected on a surface for the hole's periodic images. Each functional takes the same structure, which r²SCAN+rVV10 in our DFT code relaxed, mostly from a learned potential's proposal. Each element's binding energies are tied to one measured line, so the functionals' agreement on their size shows little, and it's their changes between members that test them. The runs have a frozen core, and on our test molecules r²SCAN's 2p shifts of Al, Si, P and S were on average 6 to 7% larger than all-electron PySCF's, by up to 0.6 eV, and some metals' were off by as large a share or more. A small shift whose initial- and final-state parts nearly cancel can be off by a larger one. A member with unlike atoms of an element gives the sort that its note names. Unless the quantity names an element, that atom can be of another element from one member to the next, as the one that binds comes first. Outside metals each face has its own zero, its vacuum level, so a change of binding energy between faces includes that of their potentials, and spectra wouldn't show it as it stands. Members can differ in their site and coverage, and their own records have the known errors."], "members": [{"member": "HNMe2", "note": "1s of N in HNMe2, bonded to H and 2 C, and to Al of the surface; counted from free HNMe2's N bonded to H and 2 C", "r²SCAN": 1.03, "HSE06": 1.09, "PBEsol": 0.96}, {"member": "HNEtMe", "note": "1s of N in HNEtMe, bonded to H and 2 C, and to Al of the surface; counted from free HNEtMe's N bonded to H and 2 C", "r²SCAN": 0.95, "HSE06": 1.03, "PBEsol": 0.88}, {"member": "HNEt2", "note": "1s of N in HNEt2, bonded to H and 2 C, and to Al of the surface; counted from free HNEt2's N bonded to H and 2 C", "r²SCAN": 1.2, "HSE06": 1.27, "PBEsol": 1.13}], "agreement": {"margin": 0.1, "all methods": {"on_each_member's_sign": {"agree": 3, "disagree": 0}, "on_each_pair's_order": {"agree": 2, "disagree": 0, "too_close_to_tell": 1}}, "HSE06 against r²SCAN": {"on_each_member's_sign": {"agree": 3, "disagree": 0}, "on_each_pair's_order": {"agree": 2, "disagree": 0, "too_close_to_tell": 1}, "mean_difference": 0.07, "mean_absolute_difference_as_percent_of_the_mean_size": 6.6, "mean_absolute_difference_in_changes_between_members_as_percent_of_their_mean_size": 8.0}, "PBEsol against r²SCAN": {"on_each_member's_sign": {"agree": 3, "disagree": 0}, "on_each_pair's_order": {"agree": 2, "disagree": 0, "too_close_to_tell": 1}, "mean_difference": -0.07, "mean_absolute_difference_as_percent_of_the_mean_size": 6.6, "mean_absolute_difference_in_changes_between_members_as_percent_of_their_mean_size": 0.0}}}, {"quantity": "C 1s binding energy from the clean face's vacuum level, in eV", "methods_and_checks": ["Plane-wave PAW DFT in VASP 6.6.1, as the difference of total energies with and without a core hole, corrected on a surface for the hole's periodic images. Each functional takes the same structure, which r²SCAN+rVV10 in our DFT code relaxed, mostly from a learned potential's proposal. Each element's binding energies are tied to one measured line, so the functionals' agreement on their size shows little, and it's their changes between members that test them. The runs have a frozen core, and on our test molecules r²SCAN's 2p shifts of Al, Si, P and S were on average 6 to 7% larger than all-electron PySCF's, by up to 0.6 eV, and some metals' were off by as large a share or more. A small shift whose initial- and final-state parts nearly cancel can be off by a larger one. A member with unlike atoms of an element gives the sort that its note names. Unless the quantity names an element, that atom can be of another element from one member to the next, as the one that binds comes first. Outside metals each face has its own zero, its vacuum level, so a change of binding energy between faces includes that of their potentials, and spectra wouldn't show it as it stands. Members can differ in their site and coverage, and their own records have the known errors."], "members": [{"member": "HNMe2", "note": "1s of C in HNMe2, bonded to 3 H and N", "r²SCAN": 291.45, "HSE06": 291.49, "PBEsol": 291.35}, {"member": "HNEtMe", "note": "1s of C in HNEtMe, bonded to 3 H and N", "r²SCAN": 291.36, "HSE06": 291.41, "PBEsol": 291.26}, {"member": "HNEt2", "note": "1s of C in HNEt2, bonded to 2 H, N and C", "r²SCAN": 291.53, "HSE06": 291.59, "PBEsol": 291.47}], "agreement": {"margin": 0.1, "all methods": {"on_each_member's_sign": {"agree": 3, "disagree": 0}, "on_each_pair's_order": {"agree": 1, "disagree": 0, "too_close_to_tell": 2}}, "HSE06 against r²SCAN": {"on_each_member's_sign": {"agree": 3, "disagree": 0}, "on_each_pair's_order": {"agree": 1, "disagree": 0, "too_close_to_tell": 2}, "mean_difference": 0.05, "mean_absolute_difference_as_percent_of_the_mean_size": 0.0, "mean_absolute_difference_in_changes_between_members_as_percent_of_their_mean_size": 11.8}, "PBEsol against r²SCAN": {"on_each_member's_sign": {"agree": 3, "disagree": 0}, "on_each_pair's_order": {"agree": 1, "disagree": 0, "too_close_to_tell": 2}, "mean_difference": -0.0867, "mean_absolute_difference_as_percent_of_the_mean_size": 0.0, "mean_absolute_difference_in_changes_between_members_as_percent_of_their_mean_size": 23.5}}}, {"quantity": "shift from the substrate's own line, of a surface atom that the species has changed, in eV", "methods_and_checks": ["Plane-wave PAW DFT in VASP 6.6.1, as the difference of total energies with and without a core hole, corrected on a surface for the hole's periodic images. Each functional takes the same structure, which r²SCAN+rVV10 in our DFT code relaxed, mostly from a learned potential's proposal. Each element's binding energies are tied to one measured line, so the functionals' agreement on their size shows little, and it's their changes between members that test them. The runs have a frozen core, and on our test molecules r²SCAN's 2p shifts of Al, Si, P and S were on average 6 to 7% larger than all-electron PySCF's, by up to 0.6 eV, and some metals' were off by as large a share or more. A small shift whose initial- and final-state parts nearly cancel can be off by a larger one. A member with unlike atoms of an element gives the sort that its note names. Unless the quantity names an element, that atom can be of another element from one member to the next, as the one that binds comes first. Outside metals each face has its own zero, its vacuum level, so a change of binding energy between faces includes that of their potentials, and spectra wouldn't show it as it stands. Members can differ in their site and coverage, and their own records have the known errors."], "members": [{"member": "HNMe2", "note": "2p3/2 of surface Al bonded to 5 O, and to N of the species", "r²SCAN": 0.54, "HSE06": 0.55, "PBEsol": 0.51}, {"member": "HNEtMe", "note": "2p3/2 of surface Al bonded to 5 O, and to N of the species", "r²SCAN": 0.46, "HSE06": 0.47, "PBEsol": 0.43}, {"member": "HNEt2", "note": "2p3/2 of surface Al bonded to 5 O, and to N of the species", "r²SCAN": 0.59, "HSE06": 0.61, "PBEsol": 0.55}], "agreement": {"margin": 0.1, "all methods": {"on_each_member's_sign": {"agree": 3, "disagree": 0}, "on_each_pair's_order": {"agree": 1, "disagree": 0, "too_close_to_tell": 2}}, "HSE06 against r²SCAN": {"on_each_member's_sign": {"agree": 3, "disagree": 0}, "on_each_pair's_order": {"agree": 1, "disagree": 0, "too_close_to_tell": 2}, "mean_difference": 0.0133, "mean_absolute_difference_as_percent_of_the_mean_size": 2.5, "mean_absolute_difference_in_changes_between_members_as_percent_of_their_mean_size": null}, "PBEsol against r²SCAN": {"on_each_member's_sign": {"agree": 3, "disagree": 0}, "on_each_pair's_order": {"agree": 1, "disagree": 0, "too_close_to_tell": 2}, "mean_difference": -0.0333, "mean_absolute_difference_as_percent_of_the_mean_size": 6.3, "mean_absolute_difference_in_changes_between_members_as_percent_of_their_mean_size": null}}}]}